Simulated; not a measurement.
{"formula": "AgSe3", "space_group": "I4/mmm", "property": "plasma frequency and Fermi velocity", "method": {"name": "r²SCAN", "program": "The DFT code and BoltzTraP2 26.3.1", "known_error": "In our tests on 28 metals, its plasma frequencies missed the measured ones by 13% in the median and were mostly too high, most of all in the magnets Fe and FeSn, at 1.7 and 2.6 times the measured."}, "notes": ["BoltzTraP2 interpolated the bands from 210 irreducible k-points. The sums over the Fermi surface are at 300 K, without spin–orbit coupling. The plasma frequency is Drude's, unscreened. All electrons are taken to have one mean free path λ, which isn't calculated. Correlations that make electrons heavier are left out."], "caution": "The crystal's structure or ground state is in some doubt; see the notes after the results.", "values": {"plasma_frequency_eV": 6.03, "rms_fermi_velocity_1e5_m_per_s": 11.9, "resistivity_times_mean_free_path_1e-16_ohm_m2": 18.0, "lowest_plasma_frequency_eV": 2.64, "highest_plasma_frequency_eV": 7.14, "resistivity_times_mean_free_path_along_best_axis_1e-16_ohm_m2": 13.5, "resistivity_times_mean_free_path_along_worst_axis_1e-16_ohm_m2": 53.2}, "structure": {"cell": {"a": 3.958, "c": 11.001}, "sites": [["Ag", "2a", 0, 0, 0], ["Se", "2b", 0, 0, 0.5], ["Se", "4e", 0, 0, 0.2559]], "relaxed_in": "r²SCAN", "starting_structure": "a calculated one from the Alexandria database"}, "ground_state": {"method": "r²SCAN", "program": "dft", "energy_above_hull_meV_per_atom": 118, "magnetic_order": "none"}, "notes_on_the_results": {"notes": ["The plasma frequency is 7.14 eV in the ab plane and 2.64 along c, with a root mean square of 6.03. On their own k-mesh, these sums have 0.21 states per eV and atom at the Fermi level.", "The resistivity times λ is 13.5 × 10⁻¹⁶ Ω m² in the ab plane and 53.2 along c, with a harmonic mean of 18.0.", "The remaining notes are on the crystal's structure and ground state.", "Another structure of this formula, one built by analogy in space group Im-3m, lies 8 meV per atom below the crystal."]}, "run_times": {"this_property": ["r²SCAN single point with band energies, 3 runs (4 atoms, 512 k-points): from 11 s (bands at 89 k-points) to 24 s (bands at 320 k-points) on 4 vCPUs (Intel Xeon), summing to 53 s.", "BoltzTraP2, band interpolation and Boltzmann transport, 2 runs (4 atoms, 3 bands): 8 s (89 irreducible k-points) and 8 s (210 irreducible k-points) on 4 vCPUs (Intel Xeon).", "Together these used 4.6 vCPU-minutes."]}}